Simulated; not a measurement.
{"formula": "La2Rh6P", "space_group": "Fm-3m", "property": "magnetic ground state among collinear orders", "method": {"name": "r²SCAN", "program": "dft", "known_error": "On metals with no moment on V to Ni or in an f shell in our tests, it told rightly whether a magnet has a net moment or is an antiferromagnet in 4 of 7, gave moments to 7 of 18 that have no magnetic order, and made weak magnets' moments several times too large. Its competing phases and elements may have used any of our builds. Put on one zero, their energies agreed within 0.13 meV per atom in nine of ten, but about one magnetic run in fifty ended in another state."}, "notes": ["The moments are spins alone, and a site's is that within a sphere whose radius is about 0.4 of its atom's shortest bond.", "The polarisation is averaged over about 0.1 eV."], "caution": "Some of these results are doubtful; see the notes after them.", "structure": {"cell": {"a": 8.53}, "sites": [["La", "8c", 0.25, 0.25, 0.25], ["Rh", "24e", 0.2662, 0, 0], ["P", "4a", 0, 0, 0]], "relaxed_in": "r²SCAN", "starting_structure": "a calculated one from the Alexandria database"}, "values": {"magnetic_order": "ferromagnetic", "kind_of_order_is_decided_in_this_method": false, "net_moment_μB_per_formula_unit": 0.8, "magnetisation_T": 0.06, "site_moments_μB": {"Rh": 0.14}, "spin_polarisation_at_fermi_level_percent": 0, "list_of_orders": [{"order": "parallel spins (0.2 μB on Rh)", "energy_meV_per_magnetic_atom": -1.8}, {"order": "no moments", "energy_meV_per_magnetic_atom": 0}]}, "ground_state": {"method": "r²SCAN", "program": "dft", "energy_above_hull_meV_per_atom": 0}, "notes_on_the_results": {"notes": ["By their coarse meshes of k-points, the list's energies can be several meV off.", "The magnetic order is undecided, since the lowest states are too close to rank with confidence. One of them has no moments, and the values are for another. DFT often gives a metal weak moments that the real one lacks, so this one's may not be real.", "This is the lowest state found from eight collinear starts. The list's distances and energies, per Rh, are from rougher runs with fewer k-points, on the structure relaxed from parallel spins. With the full k-points, and relaxed only where that promised a gain, the best other state lies 0.5 meV per Rh higher."]}}